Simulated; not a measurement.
{"material": "Si₀.₅Ge₀.₅/Si on Si₀.₅Ge₀.₅(110)", "family": "junctions of silicon, germanium and tin", "design": {"substrate": "Si0.5Ge0.5", "face": "110", "first": "Si0.5Ge0.5", "second": "Si"}, "junction": "Si₀.₅Ge₀.₅/Si on Si₀.₅Ge₀.₅(110)", "substrate": "Si0.5Ge0.5", "face": "110", "method": "VASP. Each layer is strained to the substrate's lattice and relaxed in r²SCAN+rVV10. Its band edges are HSE06's, plus the shift that spin–orbit coupling gives the valence edge in r²SCAN. A superlattice of the two, relaxed in r²SCAN, lines them up. An alloy's conduction edge is the centre of its lowest unfolded valley. Its valence edge comes from the centre of its cell's three top levels, split again by the standard three-band formula, with its parents' calculated splitting under this strain and the cell's own strength of spin–orbit coupling.", "check_against_measurements": {"summary": "Against 19 measured junctions on (001), the barrier for holes missed by 0.10 eV on average, which passed narrowly. Most were measured by only one laboratory each, 17 have pure silicon as one side, and only three differ in tin, by up to 10%. The four barriers for electrons all join silicon to alloys with at most 35% germanium, so those in germanium-rich or tin alloys are unchecked, as are junctions of germanium with its tin alloys, the (110) face and the gaps.", "properties": {"barrier for holes": {"bar": "met", "least_change_taken_as_resolved": "0.2 eV"}, "barrier for electrons": {"bar": "missed, with only four measured junctions against the six needed, though those were 0.05 eV off on average", "least_change_taken_as_resolved": "0.2 eV"}}}, "limits": "The atoms are at rest and the interfaces abrupt. Each layer is taken as coherent and uniform, whether or not it could be grown so. This method's gaps are mostly too small, by up to about 0.3 eV in cubic III–V compounds, 0.5 in cubic II–VI ones and 0.9 in ZnO, so it can close a narrow gap that is really open. Against the centre of the top levels in cells of 256 atoms, in r²SCAN without spin–orbit coupling, an alloy's valence edge was mostly within 0.04 eV, but up to 0.12 too low in alloys of very unlike anions, whose highest, partly localised level lay up to 0.18 above it. The small cell also mixes the valleys, so the conduction edge can lie 0.3 eV above the cell's lowest level, and is then uncertain by about 0.1.", "definition": "A barrier is the step in energy that a carrier meets in passing from the first layer into the second, as the mean of the superlattice's two interfaces. For electrons it is the second layer's conduction edge less the first's, and for holes the first layer's valence edge less the second's.", "barriers_eV": {"HSE06": {"electrons": -0.3, "holes": 0.227}, "HSE06 with spin–orbit coupling": {"electrons": -0.3, "holes": 0.283}}, "alignment_as_calculated": "of type II, with electrons in the second layer and holes in the first, whose edges lie 0.69 eV apart", "first_layer": {"material": "Si0.5Ge0.5", "cell": "one special quasirandom structure of 32 atoms", "unstrained_a_by_Vegards_law_A": 5.541, "mean_strain_in_plane_percent": 0.0, "strain_along_growth_axis_percent": -0.19, "mean_tensile_stress_in_plane_GPa": 0.3, "mean_bond_lengths_A": {"Ge–Ge": 2.439, "Si–Ge": 2.397, "Si–Si": 2.359}, "band_gap_eV": {"HSE06": 1.05, "HSE06 with spin–orbit coupling": 0.991}, "HSE06_valleys_above_conduction_edge_eV": {"Δ": [0.02, 0.02, 0.0], "X": [0.17, 0.17, 0.13], "L": [0.42, 0.42, 0.44, 0.44], "Γ": [1.46]}, "splitting_of_top_two_valence_bands_from_its_parents_under_this_strain_eV": 0.0, "small_cells_own_highest_level_above_the_valence_edge_eV": 0.014, "structure_before_relaxing": {"cell_A": [[7.836, 0.0, 0.0], [0.0, 11.082, 0.0], [0.0, 0.0, 7.836]], "symbols": ["Ge", "Si", "Ge", "Ge", "Ge", "Si", "Si", "Si", "Ge", "Ge", "Si", "Ge", "Ge", "Ge", "Ge", "Si", "Si", "Si", "Si", "Ge", "Si", "Si", "Ge", "Si", "Si", "Ge", "Ge", "Ge", "Si", "Ge", "Si", "Si"], "positions_A": [[0.0, 0.0, 0.98], [0.0, 1.385, 2.939], [1.959, 2.77, 2.939], [1.959, 4.156, 0.98], [0.0, 0.0, 4.898], [0.0, 1.385, 6.857], [1.959, 2.77, 6.857], [1.959, 4.156, 4.898], [0.0, 5.541, 0.98], [0.0, 6.926, 2.939], [1.959, 8.312, 2.939], [1.959, 9.697, 0.98], [0.0, 5.541, 4.898], [0.0, 6.926, 6.857], [1.959, 8.312, 6.857], [1.959, 9.697, 4.898], [3.918, 0.0, 0.98], [3.918, 1.385, 2.939], [5.877, 2.77, 2.939], [5.877, 4.156, 0.98], [3.918, 0.0, 4.898], [3.918, 1.385, 6.857], [5.877, 2.77, 6.857], [5.877, 4.156, 4.898], [3.918, 5.541, 0.98], [3.918, 6.926, 2.939], [5.877, 8.312, 2.939], [5.877, 9.697, 0.98], [3.918, 5.541, 4.898], [3.918, 6.926, 6.857], [5.877, 8.312, 6.857], [5.877, 9.697, 4.898]]}, "structure_after_relaxing": {"cell_A": [[7.836, 0.0, 0.0], [0.0, 11.082, 0.0], [0.0, 0.0, 7.821]], "symbols": ["Ge", "Si", "Ge", "Ge", "Ge", "Si", "Si", "Si", "Ge", "Ge", "Si", "Ge", "Ge", "Ge", "Ge", "Si", "Si", "Si", "Si", "Ge", "Si", "Si", "Ge", "Si", "Si", "Ge", "Ge", "Ge", "Si", "Ge", "Si", "Si"], "positions_A": [[0.0, 0.056, 0.978], [-0.028, 1.412, 2.95], [1.974, 2.743, 2.963], [1.99, 4.135, 0.947], [-0.0, -0.003, 4.888], [0.028, 1.412, 6.826], [1.974, 2.744, 6.813], [1.989, 4.134, 4.916], [-0.0, 5.544, 0.978], [0.031, 6.956, 2.951], [1.977, 8.337, 2.963], [1.99, 9.72, 1.009], [0.0, 5.485, 4.888], [-0.031, 6.956, 6.825], [1.976, 8.337, 6.814], [1.989, 9.718, 4.86], [3.918, 0.052, 0.978], [3.946, 1.359, 2.947], [5.862, 2.744, 2.964], [5.846, 4.135, 1.008], [3.918, -0.002, 4.888], [3.89, 1.359, 6.829], [5.862, 2.743, 6.813], [5.847, 4.134, 4.86], [3.918, 5.541, 0.978], [3.887, 6.897, 2.948], [5.86, 8.337, 2.963], [5.846, 9.72, 0.946], [3.918, 5.487, 4.888], [3.949, 6.897, 6.828], [5.859, 8.337, 6.813], [5.847, 9.718, 4.916]]}}, "second_layer": {"material": "Si", "cell": "four atoms", "unstrained_a_by_Vegards_law_A": 5.432, "mean_strain_in_plane_percent": 2.01, "strain_along_growth_axis_percent": -0.91, "mean_tensile_stress_in_plane_GPa": 4.3, "mean_bond_lengths_A": {"Si–Si": 2.377}, "band_gap_eV": {"HSE06": 0.977, "HSE06 with spin–orbit coupling": 0.975}, "HSE06_valleys_above_conduction_edge_eV": {"Δ": [-0.0, -0.0, 0.07], "X": [0.16, 0.16, 0.06], "L": [0.81, 0.81, 1.1, 1.1], "Γ": [1.96]}, "r2SCAN_splitting_of_top_two_valence_bands_eV": 0.242, "structure_before_relaxing": {"cell_A": [[3.918, 0.0, 0.0], [0.0, 5.541, 0.0], [0.0, 0.0, 3.795]], "symbols": ["Si", "Si", "Si", "Si"], "positions_A": [[0.0, 0.0, 0.949], [0.0, 1.385, 2.847], [1.959, 2.77, 2.847], [1.959, 4.156, 0.949]]}, "structure_after_relaxing": {"cell_A": [[3.918, 0.0, 0.0], [0.0, 5.541, 0.0], [0.0, 0.0, 3.806]], "symbols": ["Si", "Si", "Si", "Si"], "positions_A": [[-0.0, -0.009, 0.951], [0.0, 1.394, 2.854], [1.959, 2.761, 2.854], [1.959, 4.165, 0.951]]}}, "superlattice_before_relaxing": {"cell_A": [[7.836, 0.0, 0.0], [0.0, 11.082, 0.0], [0.0, 0.0, 30.865]], "symbols": ["Ge", "Si", "Ge", "Ge", "Ge", "Si", "Si", "Si", "Ge", "Ge", "Si", "Ge", "Ge", "Ge", "Ge", "Si", "Si", "Si", "Si", "Ge", "Si", "Si", "Ge", "Si", "Si", "Ge", "Ge", "Ge", "Si", "Ge", "Si", "Si", "Ge", "Si", "Ge", "Ge", "Ge", "Si", "Si", "Si", "Ge", "Ge", "Si", "Ge", "Ge", "Ge", "Ge", "Si", "Si", "Si", "Si", "Ge", "Si", "Si", "Ge", "Si", "Si", "Ge", "Ge", "Ge", "Si", "Ge", "Si", "Si", "Si", "Si", "Si", "Si", "Si", "Si", "Si", "Si", "Si", "Si", "Si", "Si", "Si", "Si", "Si", "Si", "Si", "Si", "Si", "Si", "Si", "Si", "Si", "Si", "Si", "Si", "Si", "Si", "Si", "Si", "Si", "Si", "Si", "Si", "Si", "Si", "Si", "Si", "Si", "Si", "Si", "Si", "Si", "Si", "Si", "Si", "Si", "Si", "Si", "Si", "Si", "Si", "Si", "Si", "Si", "Si", "Si", "Si", "Si", "Si", "Si", "Si", "Si", "Si"], "positions_A": [[0.0, 0.056, 0.978], [7.808, 1.412, 2.95], [1.974, 2.743, 2.963], [1.99, 4.135, 0.947], [0.0, 11.079, 4.888], [0.028, 1.412, 6.826], [1.974, 2.744, 6.813], [1.989, 4.134, 4.916], [7.836, 5.544, 0.978], [0.031, 6.956, 2.951], [1.977, 8.337, 2.963], [1.99, 9.72, 1.009], [0.0, 5.485, 4.888], [7.805, 6.956, 6.825], [1.976, 8.337, 6.814], [1.989, 9.718, 4.86], [3.918, 0.052, 0.978], [3.946, 1.359, 2.947], [5.862, 2.744, 2.964], [5.846, 4.135, 1.008], [3.918, 11.08, 4.888], [3.89, 1.359, 6.829], [5.862, 2.743, 6.813], [5.847, 4.134, 4.86], [3.918, 5.541, 0.978], [3.887, 6.897, 2.948], [5.86, 8.337, 2.963], [5.846, 9.72, 0.946], [3.918, 5.487, 4.888], [3.949, 6.897, 6.828], [5.859, 8.337, 6.813], [5.847, 9.718, 4.916], [0.0, 0.056, 8.799], [7.808, 1.412, 10.771], [1.974, 2.743, 10.784], [1.99, 4.135, 8.768], [0.0, 11.079, 12.709], [0.028, 1.412, 14.647], [1.974, 2.744, 14.634], [1.989, 4.134, 12.737], [7.836, 5.544, 8.799], [0.031, 6.956, 10.772], [1.977, 8.337, 10.784], [1.99, 9.72, 8.83], [0.0, 5.485, 12.709], [7.805, 6.956, 14.646], [1.976, 8.337, 14.635], [1.989, 9.718, 12.681], [3.918, 0.052, 8.799], [3.946, 1.359, 10.768], [5.862, 2.744, 10.784], [5.846, 4.135, 8.829], [3.918, 11.08, 12.709], [3.89, 1.359, 14.65], [5.862, 2.743, 14.634], [5.847, 4.134, 12.681], [3.918, 5.541, 8.799], [3.887, 6.897, 10.769], [5.86, 8.337, 10.783], [5.846, 9.72, 8.767], [3.918, 5.487, 12.709], [3.949, 6.897, 14.649], [5.859, 8.337, 14.634], [5.847, 9.718, 12.737], [0.0, 11.073, 16.593], [0.0, 1.394, 18.496], [1.959, 2.761, 18.496], [1.959, 4.165, 16.593], [0.0, 11.073, 20.399], [0.0, 1.394, 22.302], [1.959, 2.761, 22.302], [1.959, 4.165, 20.399], [0.0, 11.073, 24.205], [0.0, 1.394, 26.108], [1.959, 2.761, 26.108], [1.959, 4.165, 24.205], [0.0, 11.073, 28.011], [0.0, 1.394, 29.914], [1.959, 2.761, 29.914], [1.959, 4.165, 28.011], [0.0, 5.532, 16.593], [0.0, 6.935, 18.496], [1.959, 8.302, 18.496], [1.959, 9.706, 16.593], [0.0, 5.532, 20.399], [0.0, 6.935, 22.302], [1.959, 8.302, 22.302], [1.959, 9.706, 20.399], [0.0, 5.532, 24.205], [0.0, 6.935, 26.108], [1.959, 8.302, 26.108], [1.959, 9.706, 24.205], [0.0, 5.532, 28.011], [0.0, 6.935, 29.914], [1.959, 8.302, 29.914], [1.959, 9.706, 28.011], [3.918, 11.073, 16.593], [3.918, 1.394, 18.496], [5.877, 2.761, 18.496], [5.877, 4.165, 16.593], [3.918, 11.073, 20.399], [3.918, 1.394, 22.302], [5.877, 2.761, 22.302], [5.877, 4.165, 20.399], [3.918, 11.073, 24.205], [3.918, 1.394, 26.108], [5.877, 2.761, 26.108], [5.877, 4.165, 24.205], [3.918, 11.073, 28.011], [3.918, 1.394, 29.914], [5.877, 2.761, 29.914], [5.877, 4.165, 28.011], [3.918, 5.532, 16.593], [3.918, 6.935, 18.496], [5.877, 8.302, 18.496], [5.877, 9.706, 16.593], [3.918, 5.532, 20.399], [3.918, 6.935, 22.302], [5.877, 8.302, 22.302], [5.877, 9.706, 20.399], [3.918, 5.532, 24.205], [3.918, 6.935, 26.108], [5.877, 8.302, 26.108], [5.877, 9.706, 24.205], [3.918, 5.532, 28.011], [3.918, 6.935, 29.914], [5.877, 8.302, 29.914], [5.877, 9.706, 28.011]]}, "superlattice_after_relaxing": {"cell_A": [[7.836, 0.0, 0.0], [0.0, 11.082, 0.0], [0.0, 0.0, 30.865]], "symbols": ["Ge", "Si", "Ge", "Ge", "Ge", "Si", "Si", "Si", "Ge", "Ge", "Si", "Ge", "Ge", "Ge", "Ge", "Si", "Si", "Si", "Si", "Ge", "Si", "Si", "Ge", "Si", "Si", "Ge", "Ge", "Ge", "Si", "Ge", "Si", "Si", "Ge", "Si", "Ge", "Ge", "Ge", "Si", "Si", "Si", "Ge", "Ge", "Si", "Ge", "Ge", "Ge", "Ge", "Si", "Si", "Si", "Si", "Ge", "Si", "Si", "Ge", "Si", "Si", "Ge", "Ge", "Ge", "Si", "Ge", "Si", "Si", "Si", "Si", "Si", "Si", "Si", "Si", "Si", "Si", "Si", "Si", "Si", "Si", "Si", "Si", "Si", "Si", "Si", "Si", "Si", "Si", "Si", "Si", "Si", "Si", "Si", "Si", "Si", "Si", "Si", "Si", "Si", "Si", "Si", "Si", "Si", "Si", "Si", "Si", "Si", "Si", "Si", "Si", "Si", "Si", "Si", "Si", "Si", "Si", "Si", "Si", "Si", "Si", "Si", "Si", "Si", "Si", "Si", "Si", "Si", "Si", "Si", "Si", "Si", "Si"], "positions_A": [[-0.0, 0.049, 0.984], [7.809, 1.412, 2.951], [1.975, 2.746, 2.966], [1.988, 4.145, 0.953], [-0.0, 11.083, 4.894], [0.028, 1.411, 6.835], [1.974, 2.743, 6.823], [1.989, 4.129, 4.924], [7.836, 5.563, 0.949], [0.03, 6.956, 2.945], [1.978, 8.339, 2.965], [1.989, 9.698, 0.989], [0.0, 5.482, 4.885], [7.805, 6.955, 6.828], [1.976, 8.338, 6.816], [1.99, 9.721, 4.863], [3.919, 0.046, 0.986], [3.946, 1.356, 2.953], [5.861, 2.748, 2.955], [5.848, 4.134, 0.985], [3.918, 11.084, 4.897], [3.89, 1.36, 6.837], [5.863, 2.742, 6.818], [5.847, 4.129, 4.86], [3.918, 5.559, 0.956], [3.887, 6.892, 2.949], [5.858, 8.337, 2.978], [5.848, 9.71, 0.958], [3.918, 5.483, 4.89], [3.949, 6.896, 6.83], [5.859, 8.339, 6.822], [5.846, 9.722, 4.927], [-0.0, 0.056, 8.807], [7.808, 1.413, 10.779], [1.975, 2.742, 10.797], [1.99, 4.134, 8.779], [-0.0, 11.085, 12.718], [0.027, 1.389, 14.682], [1.967, 2.755, 14.676], [1.987, 4.126, 12.757], [7.836, 5.545, 8.807], [0.032, 6.957, 10.785], [1.978, 8.339, 10.792], [1.99, 9.72, 8.835], [0.0, 5.484, 12.726], [7.806, 6.932, 14.689], [1.968, 8.343, 14.652], [1.988, 9.719, 12.691], [3.918, 0.052, 8.804], [3.947, 1.357, 10.771], [5.861, 2.743, 10.792], [5.846, 4.134, 8.836], [3.918, 11.086, 12.714], [3.891, 1.364, 14.656], [5.87, 2.753, 14.665], [5.849, 4.126, 12.694], [3.918, 5.54, 8.803], [3.886, 6.894, 10.777], [5.859, 8.338, 10.798], [5.846, 9.72, 8.779], [3.918, 5.486, 12.721], [3.948, 6.902, 14.659], [5.868, 8.345, 14.664], [5.849, 9.718, 12.754], [0.001, 11.08, 16.588], [-0.001, 1.395, 18.494], [1.958, 2.758, 18.491], [1.961, 4.154, 16.587], [0.0, 11.07, 20.393], [-0.0, 1.395, 22.293], [1.96, 2.762, 22.291], [1.959, 4.167, 20.39], [0.0, 11.074, 24.197], [0.0, 1.393, 26.101], [1.958, 2.762, 26.096], [1.959, 4.164, 24.194], [0.0, 11.068, 28.002], [0.001, 1.416, 29.88], [1.966, 2.749, 29.872], [1.961, 4.171, 27.992], [-0.001, 5.513, 16.62], [0.001, 6.936, 18.5], [1.958, 8.302, 18.493], [1.961, 9.728, 16.61], [0.0, 5.534, 20.4], [0.0, 6.937, 22.299], [1.96, 8.303, 22.299], [1.959, 9.705, 20.396], [0.0, 5.53, 24.197], [-0.0, 6.935, 26.095], [1.958, 8.302, 26.101], [1.959, 9.708, 24.2], [-0.0, 5.533, 27.995], [-0.001, 6.96, 29.873], [1.966, 8.297, 29.896], [1.961, 9.707, 28.003], [3.917, 11.079, 16.584], [3.919, 1.399, 18.489], [5.878, 2.757, 18.503], [5.875, 4.166, 16.615], [3.918, 11.071, 20.389], [3.918, 1.394, 22.294], [5.877, 2.762, 22.297], [5.877, 4.168, 20.398], [3.918, 11.075, 24.2], [3.918, 1.396, 26.106], [5.878, 2.761, 26.103], [5.877, 4.164, 24.2], [3.918, 11.068, 28.007], [3.917, 1.391, 29.907], [5.87, 2.751, 29.886], [5.875, 4.17, 28.001], [3.919, 5.512, 16.616], [3.917, 6.939, 18.494], [5.878, 8.303, 18.481], [5.875, 9.717, 16.582], [3.918, 5.535, 20.396], [3.918, 6.936, 22.3], [5.877, 8.303, 22.293], [5.877, 9.704, 20.388], [3.918, 5.531, 24.201], [3.918, 6.938, 26.101], [5.878, 8.302, 26.094], [5.877, 9.708, 24.194], [3.918, 5.531, 28.0], [3.919, 6.932, 29.903], [5.87, 8.296, 29.882], [5.875, 9.708, 27.994]]}, "run_times": ["r²SCAN+rVV10 relaxation of a strained layer in VASP, 2 runs (4 to 32 atoms): 57 to 837 s each on 16 vCPUs (AMD EPYC).", "r²SCAN and HSE06 levels of a strained layer in VASP, 2 runs (4 to 32 atoms): 22 to 1,594 s each on 16 vCPUs (AMD EPYC, Intel Xeon).", "r²SCAN levels of a strained layer, without and with spin–orbit coupling, in VASP, 2 runs (4 to 32 atoms): 19 to 522 s each on 16 vCPUs (Intel Xeon).", "r²SCAN relaxation of the superlattice in VASP (128 atoms): 952 s on 60 vCPUs (AMD EPYC)."]}